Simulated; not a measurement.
{"formula": "ZrTe2", "space_group": "R-3m", "property": "one free layer's structure and bands, and the energy to peel it off the crystal", "method": {"name": "r²SCAN+rVV10", "program": "dft", "known_error": "In our tests its exfoliation energies lay within the wide scatter of measurements for three crystals and 35% under the one measurement for a fourth, and of gapless layers only graphene has been compared, whose work function it put 0.3 eV too low."}, "notes": ["The layer's values leave out spin–orbit coupling.", "The shortest contact between the crystal's layers is Te–Te.", "The layer was relaxed with about 14 Å of vacuum between its images, keeping its symmetry, and wasn't tested for distortions or unstable vibrations. Its cell is converged to about 0.3% by its stress, with any steps made between relaxations in fixed cells.", "The space group and the ground state are the bulk crystal's, as are the sizes of the errors in the later notes, though their warnings about the method hold for the layer too."], "caution": "Some of these results are doubtful; see the notes after them.", "values": {"exfoliation_energy_meV_per_Å2": 17.8, "exfoliation_energy_meV_per_atom": 82, "exfoliation_energy_from_a_better_stacking_meV_per_Å2": 21.3, "layer_band_gap_eV": 0.0, "layer_band_overlap_eV": 0.17, "layer_work_function_eV": 4.97, "layer_magnetic_order": "none", "layer_thickness_between_outermost_nuclei_Å": 3.53, "layer_strain_when_freed_percent": 0.3, "layer_spacing_in_the_crystal_Å": 6.98, "shortest_contact_between_layers_Å": 4.14}, "structure": {"free_layer": {"layer_group_in_its_standard_setting": "p-3m1", "cell": {"a": 4.0, "b": 4.0, "gamma": 120.0}, "columns": ["element", "x", "y", "height_Å"], "atoms": [["Zr", 0.0, 0.0, 0.0], ["Te", 0.3333, 0.6667, -1.765], ["Te", 0.6667, 0.3333, 1.765]], "relaxed_in": "r²SCAN+rVV10"}, "bulk_crystal": {"cell": {"a": 3.989, "c": 20.943}, "sites": [["Zr", "3a", 0, 0, 0], ["Te", "6c", 0, 0, 0.2487]], "relaxed_in": "r²SCAN+rVV10", "starting_structure": "a calculated one from the Alexandria database"}}, "ground_state": {"method": "r²SCAN+rVV10", "program": "dft", "energy_above_hull_meV_per_atom": 15, "magnetic_order": "none"}, "notes_on_the_results": {"notes": ["By an estimate from runs of rigid layers, the crystal would gain 3.4 meV/Å² by sliding its layers to another stacking.", "The layer's bands overlap only slightly, and the method makes gaps too narrow, so the real layer may have one.", "The remaining notes are on the crystal's structure and ground state.", "The crystal's relaxation began in space group C2/m with 3 atoms in the primitive cell, and ended within 0.03 Å of the higher symmetry of space group R-3m.", "The crystal lies 15 meV per atom above another structure of this formula, one from the Materials Project in space group P-3m1.", "Spin–orbit coupling takes the ground state's density of states at the Fermi level from 0.19 to 0.23 per eV per atom."]}, "run_times": {"this_property": ["r²SCAN+rVV10 single point, 5 runs (3 atoms, 1,960 k-points): 9 to 15 s each on 16 vCPUs (AMD EPYC), summing to 61 s.", "r²SCAN+rVV10 single point, 4 runs (3 atoms, 196 k-points, cell with vacuum): from 8 s to 14 s (spin-polarised) on 4 vCPUs (AMD EPYC), summing to 43 s.", "r²SCAN+rVV10 relaxation in a fixed cell, 3 runs (3 atoms, 196 k-points, cell with vacuum, 4 steps): 10 to 11 s each on 4 vCPUs (AMD EPYC), summing to 32 s.", "r²SCAN+rVV10 single point with band energies, 2 runs (3 atoms, 196 k-points, cell with vacuum): 11 s (bands at 18 k-points) and 17 s (bands at 115 k-points) on 4 vCPUs (AMD EPYC).", "r²SCAN+rVV10 single point with band energies (3 atoms, 196 k-points, bands at 338 k-points, cell with vacuum): 11 s on 16 vCPUs (AMD EPYC).", "Together these used 26 vCPU-minutes."]}}